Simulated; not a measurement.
{"formula": "Sc3CoAu", "space_group": "Fmmm", "property": "magnetic ground state among collinear orders", "method": {"name": "r²SCAN", "program": "dft", "known_error": "On metals of V to Ni other than oxides and halides in our tests, it told rightly whether a magnet has a net moment or is an antiferromagnet in 82 of 96, made strong magnets' net moments 14% too large on average, and gave moments to 13 of 22 that have no magnetic order. Its competing phases and elements may have used any of our builds. Put on one zero, their energies agreed within 0.13 meV per atom in nine of ten, but about one magnetic run in fifty ended in another state."}, "notes": ["The moments are spins alone, and a site's is that within a sphere whose radius is about 0.4 of its atom's shortest bond.", "The values with spin–orbit coupling rest on a further run, with no atom moved and the spins started along c. All the others leave it out.", "r²SCAN puts the magnetic metals Cr, Fe and Co too low in energy beside many of their compounds, so one that has been made can seem unstable, most of all where that element is among its competing phases.", "Plain r²SCAN's moments in the antiferromagnetic metals that we tested were about right where the measured ones are large, but 1 to 2 μB too high where those are about 2 μB or less. Plain r²SCAN also gives moments, small or large, to many metals that have no magnetic order."], "caution": "Some of these results are doubtful; see the notes after them.", "structure": {"cell": {"a": 5.842, "b": 8.904, "c": 14.689}, "sites": [["Sc", "8i", 0, 0, 0.1958], ["Sc", "16m", 0, 0.1891, 0.3913], ["Co", "8f", 0.25, 0.25, 0.25], ["Au", "8g", 0.2246, 0, 0]], "relaxed_in": "r²SCAN", "starting_structure": "a calculated one from the Alexandria database"}, "values": {"magnetic_order": "antiferromagnetic", "kind_of_order_is_decided_in_this_method": true, "net_moment_μB_per_formula_unit": 0.0, "site_moments_μB": {"Co": [0.57, -0.57]}, "with_spin_orbit": {"sizes_of_spin_moments_μB": {"Co": 0.55}}, "without_it_on_the_same_k_points": {"sizes_of_spin_moments_μB": {"Co": 0.56}}, "list_of_orders": [{"order": "the ground state's order (spins opposed in all of the Co–Co pairs at 2.91 Å, none at 4.45 Å and none at 7.36 Å)", "energy_meV_per_magnetic_atom": -3.4}, {"order": "spins opposed in all of the Co–Co pairs at 2.91 Å, none at 4.45 Å and all at 7.36 Å (0.4 μB on Co)", "energy_meV_per_magnetic_atom": -1.5}, {"order": "spins opposed in all of the Co–Co pairs at 2.91 Å, all at 4.45 Å and all at 7.36 Å (0.4 μB on Co)", "energy_meV_per_magnetic_atom": -1.2}, {"order": "spins opposed in all of the Co–Co pairs at 2.91 Å, all at 4.45 Å and none at 7.36 Å (0.3 μB on Co)", "energy_meV_per_magnetic_atom": -0.4}, {"order": "parallel spins (0.1 μB on Co)", "energy_meV_per_magnetic_atom": 0}]}, "ground_state": {"method": "r²SCAN", "program": "dft", "energy_above_hull_meV_per_atom": 144}, "notes_on_the_results": {"notes": ["By their coarse meshes of k-points, the list's energies can be several meV off.", "Spins are opposed in all of the Co–Co pairs at 2.92 Å. The spins form alternating (100) layers, 2.9 Å apart.", "This is the lowest state found from ten collinear starts. The list's distances and energies, per Co, are from rougher runs with fewer k-points, on the structure relaxed from parallel spins. With the two compared states relaxed and with the full k-points, this state lies 4.7 meV per Co below parallel spins."]}}